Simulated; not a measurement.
{"formula": "Hf2NiAl3", "space_group": "P6_3/mmc", "property": "a calculation that gave no result", "of": {"calculation": "the spins' linear response", "settings": {"transition": "Curie", "functional": "r2SCAN"}}, "method": {"name": "the spins' linear response, for the crystal as relaxed in r²SCAN", "program": "dft"}, "caution": "The crystal's structure or ground state is in some doubt; see the notes after the results.", "structure": {"cell": {"a": 5.227, "c": 8.161}, "sites": [["Hf", "4f", "1/3", "2/3", 0.0637], ["Ni", "2a", 0, 0, 0], ["Al", "6h", 0.8333, 0.6666, 0.25]], "relaxed_in": "r²SCAN", "starting_structure": "a calculated one from the Alexandria database"}, "ground_state": {"method": "r²SCAN", "program": "dft", "energy_above_hull_meV_per_atom": 18, "magnetic_order": "ferromagnetic", "kind_of_order_is_decided_in_this_method": false}, "notes_on_the_results": {"notes": ["The calculation in r²SCAN gave no ordering temperature. On the response's finer mesh some of its spins lose over half of their moment, which makes it another magnetic state, so there are no values.", "The remaining notes are on the crystal's structure and ground state.", "Another structure of this formula, one from the Materials Project in space group R-3m, lies 7 meV per atom below the crystal.", "The magnetic order is undecided, since the lowest states are too close to rank with confidence. DFT often gives a metal weak moments that the real one lacks, so this one's may not be real."]}, "run_times": {"this_calculation": ["r²SCAN single point (12 atoms, 100 k-points, spin-polarised, light settings): 23 s on 4 vCPUs (Intel Xeon).", "r²SCAN single point with exchange couplings (12 atoms, 600 k-points, spin-polarised): 40 min on 16 vCPUs (Intel Xeon).", "Together these used 11 vCPU-hours."]}}